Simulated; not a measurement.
{"formula": "Na4Ga3Ge3O12I", "space_group": "P-43n", "property": "elastic stiffness", "method": {"name": "r²SCAN, from the stresses under strains of about 1% with the atoms relaxed, at 0 K", "program": "dft", "known_error": "In our tests of r²SCAN on semiconductors and insulators without moments, the bulk modulus was typically 6% from the measured one (167 crystals), and the shear modulus 4%, mostly too high (57)."}, "notes": ["The constants are the independent ones, in Voigt's notation.", "The first three moduli are a polycrystal's, as Hill's means of Reuss's and Voigt's bounds, and they give the sound speeds and the Debye temperature. The hydrostatic bulk modulus is a single crystal's, in the limit of zero pressure. The minimum conductivity is Cahill's estimate of what vibrations alone would carry in the same solid fully disordered, at high temperature, and isn't the crystal's.", "An elastically stable crystal can still have unstable vibrations.", "The values leave out spin–orbit coupling.", "The remaining notes are on the crystal's structure and ground state.", "The gap in r²SCAN is typically 20 to 30% too narrow, by our tests.", "With spin–orbit coupling a gap in r²SCAN is usually too narrow, so it needn't be nearer the real one than the gap without."], "caution": "The crystal's structure or ground state is in some doubt; see the notes after the results.", "structure": {"cell": {"a": 9.261}, "sites": [["Na", "8e", 0.1888, 0.1888, 0.1888], ["Ga", "6c", 0.25, 0.5, 0], ["Ge", "6d", 0.25, 0, 0.5], ["O", "24i", 0.0729, 0.3584, 0.6484], ["I", "2a", 0, 0, 0]], "relaxed_in": "r²SCAN", "starting_structure": "a calculated one from the Materials Cloud three-dimensional crystals database, as copied in the data set Massive Atomic Diversity"}, "values": {"bulk_modulus_GPa": 57.7, "shear_modulus_GPa": 20.3, "young_modulus_GPa": 54.5, "poisson_ratio": 0.34, "elastically_stable": true, "elastic_constants_GPa": {"C11": 76.1, "C12": 48.5, "C44": 26.3}, "density_g_per_cm3": 3.5, "hydrostatic_bulk_modulus_GPa": 57.7, "bulk_modulus_bounds_GPa": [57.7, 57.7], "shear_modulus_bounds_GPa": [19.3, 21.3], "universal_anisotropy_index": 0.52, "bulk_over_shear_modulus": 2.84, "young_moduli_along_x_y_z_GPa": [38.3, 38.3, 38.3], "linear_compressibilities_along_x_y_z_per_TPa": [5.78, 5.78, 5.78], "longitudinal_sound_speed_km_per_s": 4.92, "transverse_sound_speed_km_per_s": 2.41, "mean_sound_speed_km_per_s": 2.7, "debye_temperature_K": 311, "minimum_lattice_thermal_conductivity_W_per_m_K": 0.81}, "ground_state": {"method": "r²SCAN", "program": "dft", "energy_above_hull_meV_per_atom": 0, "magnetic_order": "none"}, "notes_on_the_results": {"notes": ["The remaining notes are on the crystal's structure and ground state.", "The ground state's band edges weren't searched for again with spin–orbit coupling, so its gap with that may be too wide."]}, "run_times": {"this_property": ["r²SCAN relaxation in a fixed cell for the elastic constants, 3 runs (46 atoms, 32 k-points): from 26 s (4 steps) to 58 s (5 steps) on 16 vCPUs (AMD EPYC), summing to 2.4 min."]}}